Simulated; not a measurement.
{"material": "amorphous Ba₄₀B₃₄Si₂₆ oxide", "nominal_atomic_percent": {"B": 13.99, "Ba": 16.46, "O": 58.85, "Si": 10.7}, "how_its_cells_were_made": "The learned potential PET-MAD-S 1.6 cooled 6 melts of about 100 atoms (starting temperature 4100 to 4500 K) at 110 to 120 K/ps, with its pressure corrected to DFT's, to 45% of their starting temperature, and then to 300 K in a few ps. VASP, in r²SCAN+rVV10 without spin, then relaxed each glass's atoms and volume at 0 K. Springs kept the hot anions from pairing. So fast a quench leaves more disorder than a real glass has, and the composition may really crystallise or unmix.", "caution": "Some of these results are doubtful; see the notes after them.", "cell": "Number 6 of 6. One cell's values scatter about the glass's.", "atoms_in_the_cell": {"B": 14, "Ba": 16, "O": 59, "Si": 11}, "structure": {"method": "A learned potential's quench, last relaxed in r²SCAN+rVV10 by our DFT code.", "cubic_cell_side_angstrom": 11.68, "positions_angstrom": {"B": [[1.1, 9.21, 2.51], [3.56, 5.99, 2.46], [1.98, 11.62, 6.14], [4.27, 6.41, 10.27], [2.42, 11.06, 3.86], [11.55, 0.78, 0.26], [0.97, 3.07, 3.0], [10.8, 7.48, 2.37], [4.8, 8.23, 10.26], [1.38, 11.63, 11.11], [9.61, 9.2, 11.01], [5.76, 9.49, 6.08], [7.57, 11.06, 7.07], [2.96, 2.12, 7.23]], "Ba": [[10.13, 3.97, 1.27], [3.1, 8.37, 5.51], [1.32, 6.92, 0.01], [4.59, 11.65, 8.87], [0.08, 9.99, 8.58], [0.19, 3.54, 6.15], [6.75, 4.64, 10.97], [6.6, 11.05, 3.55], [7.3, 8.5, 8.58], [6.72, 6.79, 3.69], [4.11, 2.18, 3.97], [4.56, 4.7, 7.5], [10.73, 10.44, 4.8], [8.45, 0.42, 10.86], [4.08, 10.28, 0.94], [2.99, 2.95, 11.51]], "O": [[11.14, 0.99, 6.78], [1.56, 10.38, 6.42], [9.33, 9.81, 9.86], [3.19, 5.43, 1.4], [6.59, 1.67, 5.07], [2.51, 0.76, 7.13], [10.74, 3.71, 8.68], [8.79, 11.54, 6.57], [3.69, 10.93, 3.53], [1.22, 7.72, 8.98], [9.05, 1.78, 8.35], [2.43, 11.12, 10.52], [7.64, 4.99, 1.69], [4.04, 5.14, 10.25], [2.74, 3.01, 6.21], [9.11, 9.65, 0.53], [1.38, 10.21, 3.47], [9.15, 2.36, 5.78], [1.25, 5.06, 8.93], [7.31, 4.18, 5.78], [2.1, 2.98, 2.46], [8.85, 3.2, 10.55], [3.85, 7.53, 11.07], [11.53, 3.23, 3.56], [4.36, 1.38, 1.47], [9.43, 7.73, 2.41], [11.58, 8.59, 2.85], [11.34, 6.35, 1.95], [5.25, 9.44, 10.3], [5.57, 8.83, 4.92], [8.96, 10.31, 3.05], [6.49, 11.68, 0.85], [8.25, 6.66, 10.46], [1.28, 0.78, 0.59], [10.5, 1.34, 0.77], [0.54, 3.57, 11.03], [6.77, 2.59, 1.35], [5.22, 7.11, 9.46], [7.12, 11.28, 8.29], [0.17, 6.3, 6.92], [5.59, 1.9, 10.82], [9.91, 7.13, 8.53], [10.32, 8.44, 6.35], [3.63, 2.42, 8.36], [5.66, 4.16, 3.29], [8.2, 4.32, 8.24], [8.16, 3.18, 3.5], [1.86, 8.96, 1.47], [10.79, 5.6, 10.49], [10.46, 8.07, 10.99], [9.4, 5.8, 6.33], [11.67, 11.59, 10.77], [7.03, 10.15, 6.15], [3.91, 6.65, 3.48], [7.04, 8.78, 2.09], [2.03, 0.38, 4.8], [2.76, 6.38, 7.17], [6.86, 6.34, 7.09], [4.88, 9.56, 7.1]], "Si": [[8.61, 9.13, 2.02], [9.78, 6.83, 10.13], [9.19, 3.27, 9.01], [1.42, 6.46, 8.03], [9.58, 1.23, 6.9], [10.36, 6.99, 6.96], [6.97, 3.76, 2.48], [5.76, 1.43, 0.68], [0.04, 4.41, 9.81], [7.95, 5.22, 6.87], [7.73, 2.77, 5.03]]}}, "density": {"method": "The volume that VASP's r²SCAN+rVV10 gave after the learned potential's quench.", "known_error": "It was 4% from the measured density (root mean square) in 45 oxide glasses and dense films.", "g_per_cm3": 3.75}, "thermal_conductivity": {"method": "Calculated by the harmonic theory of Allen and Feldman, in r²SCAN+rVV10 without spin, by our plane-wave PAW DFT code. That relaxed the cell's atoms again at its volume, to 0.003 eV/Å, and found its force constants by perturbation theory, at 500 eV and Γ. They were interpolated to 4×4×4 wavevectors, with the long-ranged forces of the Born charges. A mode's diffusivity sums its couplings to the others by the heat flux, and we gave that sum's delta function a Gaussian's standard deviation of 1.2 meV, which is four spacings of the lower half of the modes. The modes have Bose–Einstein statistics, and the structure is frozen at every temperature. Anharmonicity, the long free paths of sound waves, any electrons' heat and a film's interfaces are left out.", "known_error": "It usually reads low, and it failed its check on films. For about 55 bulk oxide glasses at room temperature, it gave a median 0.8 of the measured value, and 0.65 to 1.1 for eight in ten. About a quarter of those were measured as diffusivities, which we multiplied by our own heat capacities. For 19 oxide and nitride films the median was 0.8 too, but that range was 0.5 to 1.6, and it predicted the changes between one laboratory's films no better than assuming none. In–Zn and In–Ga–Zn oxides read 0.45 to 0.75, and no oxide of Hf or Zr could be checked. Other temperatures are nearly unchecked, and the cold values can be much lower still, as Si₃N₄'s was at 100 K.", "cautions": ["Some of these results are doubtful; see the notes after them."], "at_300_k_w_per_m_k": 0.382, "along_x_y_and_z_at_300_k_w_per_m_k": [0.368, 0.384, 0.393], "by_temperature_w_per_m_k": {"100 K": 0.282, "150 K": 0.327, "200 K": 0.352, "250 K": 0.369, "300 K": 0.382, "400 K": 0.4, "500 K": 0.412, "600 K": 0.42}, "notes_on_the_results": {"cautions": ["In this cell, some interpolated modes away from Γ are imaginary, and are left out."]}}, "dielectric_response": {"method": "Perturbation theory in r²SCAN+rVV10 by our DFT code, on a shifted 2×2×2 mesh, with the ions' part from the harmonic modes at Γ. One soft mode can dominate that part in a cell.", "known_error": "These weren't themselves checked against measurements. In 356 oxide cells both constants were a median 2% above those of a method in VASP, whose static constant erred by about 25% against measured oxides. That one was 1.6 to 1.8 times too high for five of nine films with much La or Zr, and only 0.4 to 0.6 of the four highest measured constants, those of Nb₂O₅, SrTa₂O₆, LaLuO₃ and a bismuth borate.", "electronic_dielectric_constant": 2.63, "static_dielectric_constant": 8.75, "mean_born_charges_e": {"B": 1.91, "Ba": 2.63, "O": -1.73, "Si": 3.0}}, "notes_on_the_results": {"caution": ["In this cell, as last relaxed in r²SCAN+rVV10 by our DFT code, boron has only two neighbours within 2 Å at 2 of 14 sites. The learned potential's fast quench often leaves such atoms, which a real glass needn't have. In r²SCAN+rVV10, cells with them typically have a harmonic mode at 1,800 to 2,100 cm⁻¹, which cells without them lack."]}, "run_times": ["r²SCAN+rVV10 relaxation, perturbation theory with a field and Allen–Feldman sums in our DFT code (100 atoms): 535 s on 16 vCPUs (AMD EPYC)."]}